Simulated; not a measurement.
{"formula": "Sr2Mn2SnO8", "space_group": "C2/m", "property": "surface energy and band edges", "of": {"face": "(1 0 0)", "termination": "Sr, with 4 O at 1.40 Å beneath it as cut"}, "method": {"name": "r²SCAN+U (U = 1.7 eV on Mn) on a slab, with HSE06 for the band edges that are marked so", "program": "dft", "known_error": "Magnets with a gap are untested, and on ten faces of other crystals ionisation energies were on average 0.8 eV too low in r²SCAN and 0.4 eV off in HSE06, and up to 1.7 and 1.1 too low. No slab in those tests had a U."}, "notes": ["The slab was started in the crystal's magnetic order, and no other was tried at the face.", "The moments are sizes, for each element's outermost atoms, however deep those lie. Each is within a sphere whose radius is about 0.4 of its atom's shortest bond, so a change in that bond at the face changes the value by that alone.", "The cut breaks 19.0 Sr–O (2.49 to 2.60 Å) bonds per nm², for the two new faces together.", "With a U, the d or f electrons at a face may have several states, and no other was sought.", "The slab is bare and stoichiometric. A learned potential (PET-OMat) chose its cut and starting positions, from which r²SCAN+U relaxed it, with its middle held. A reconstruction may have been missed.", "The values leave out spin–orbit coupling.", "The remaining notes are on the crystal's structure and ground state.", "In our tests on oxides, the gap in r²SCAN with a U missed measured ones by 0.5 eV on average, and was about as often too wide as too narrow.", "r²SCAN+U can choose the wrong magnetic order, or give one to a crystal that really has none."], "structure": {"cell": {"a": 11.716, "b": 5.927, "c": 5.321, "beta": 109.77}, "sites": [["Sr", "4i", 0.2775, 0, 0.3213], ["Mn", "4g", 0, 0.2605, 0], ["Sn", "2c", 0, 0, 0.5], ["O", "4i", 0.0936, 0, 0.9122], ["O", "4i", 0.405, 0, 0.0445], ["O", "8j", 0.0973, 0.2323, 0.368]], "relaxed_in": "r²SCAN+U (U = 1.7 eV on Mn)", "starting_structure": "a calculated one from the Open Quantum Materials Database", "slab": {"atoms": 78, "thickness_A": 16.5, "surface_cell": {"a": 5.93, "b": 10.64, "gamma": 90.0}}}, "values": {"surface_energy_J_per_m2": 1.03, "ionisation_energy_eV": 2.7, "electron_affinity_eV": 0.62, "ionisation_energy_hse06_eV": 3.49, "electron_affinity_hse06_eV": 0.16, "tensile_surface_stress_averaged_over_directions_N_per_m": -0.3, "outer_atoms_move_out_from_slab_middle_A": {"Sr": -0.31}, "moment_within_spheres_of_topmost_atoms_μB": {"Mn": 2.65}, "their_moment_within_spheres_in_the_crystal_μB": {"Mn": 2.63}}, "ground_state": {"method": "r²SCAN+U", "program": "dft", "energy_above_hull_meV_per_atom": 53, "magnetic_order": "antiferromagnetic"}, "run_times": {"this_property": ["The learned potential PET-OMat, first guess at the structure, which DFT may not use (26 atoms): 12 s on 4 vCPUs (Intel Xeon).", "The learned potential PET-OMat, screening and relaxations of candidate slabs, 4 runs: from 87 s (at most 96 atoms, 1 face) to 9.6 min (at most 200 atoms, 7 faces) on 16 vCPUs (AMD EPYC), summing to 17 min.", "r²SCAN+U relaxation in a fixed cell, 6 runs (spin-polarised, cell with vacuum): from 49 s (52 atoms, 6 k-points, 4 steps) to 3.7 min (156 atoms, 4 k-points, 5 steps) on 16 vCPUs (AMD EPYC), summing to 10 min.", "r²SCAN+U single point, 12 runs (spin-polarised): from 13 s (26 atoms, 40 k-points) to 2.7 min (156 atoms, 4 k-points, cell with vacuum) on 16 vCPUs (AMD EPYC), summing to 11 min.", "r²SCAN+U single point with band energies, 3 runs (spin-polarised, cell with vacuum): from 2.1 min (78 atoms, 8 k-points, bands at 18 k-points) to 6.8 min (156 atoms, 4 k-points, bands at 14 k-points) on 16 vCPUs (AMD EPYC), summing to 12 min.", "r²SCAN+U single point with band energies (26 atoms, 24 k-points, bands at 1 k-point, spin-polarised): 21 s on 4 vCPUs (AMD EPYC).", "HSE06 single point with band energies (26 atoms, 24 k-points, bands at 7 k-points, spin-polarised): 54 s on 16 vCPUs (AMD EPYC).", "HSE06 single point, 3 runs (spin-polarised, cell with vacuum): from 2.2 min (52 atoms, 4 k-points) to 12 min (104 atoms, 4 k-points) on 16 vCPUs (AMD EPYC), summing to 19 min.", "Together these used 19 vCPU-hours.", "These runs were for 3 cuts of its faces together."]}}